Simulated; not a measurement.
{"formula": "Co2TaAl", "space_group": "Fm-3m", "property": "Bader charges", "method": {"name": "r²SCAN, with Bader's analysis of the density", "program": "our DFT code", "known_error": "In our tests on over 100 crystals, our DFT code's and VASP's mean charges of an element differed by 0.01 e in the median, and by about 0.3 e at most, in perchlorates, where our DFT code's match a calculation with all the electrons."}, "notes": ["A Bader charge is not an oxidation state: in a salt it's usually smaller, and in an alloy it also counts how the atoms share the space.", "Our own script averages the atoms' charges, and gives any maximum of the density on a bond between two like atoms of a non-metal or metalloid to those atoms.", "Electrons between the atoms, as in an electride, count as an atom's unless the density has a maximum there.", "The values leave out spin–orbit coupling.", "The remaining notes are on the crystal's structure and ground state.", "r²SCAN can give a metal moments that are too large, or that the real one lacks, and can choose the wrong order."], "structure": {"cell": {"a": 5.921}, "sites": [["Co", "8c", 0.25, 0.25, 0.25], ["Ta", "4a", 0, 0, 0], ["Al", "4b", 0.5, 0.5, 0.5]], "relaxed_in": "r²SCAN", "starting_structure": "a calculated one from the Materials Project"}, "values": {"mean_charges_e": {"Co": -1.38, "Ta": 1.06, "Al": 1.7}, "mean_basin_volumes_Å3": {"Co": 15.8, "Ta": 13.8, "Al": 6.5}}, "ground_state": {"method": "r²SCAN", "program": "our DFT code", "energy_above_hull_meV_per_atom": 0, "magnetic_order": "ferromagnetic"}, "run_times": {"this_property": ["Our DFT code, r²SCAN single point with Bader charges (4 atoms, 16×16×16 k-mesh, spin-polarised): 25 s on 4 vCPUs (AMD EPYC)."]}}